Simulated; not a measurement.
{"formula": "PdTe2", "space_group": "Pnnm", "property": "relaxed structure and formation energy", "method": {"name": "r²SCAN+rVV10", "program": "dft"}, "notes": ["A learned potential took the relaxation's first steps, and DFT finished it. No distortion of lower symmetry was looked for, except any that an order of spins or orbitals brings, so the crystal may be unstable against one.", "The values with spin–orbit coupling rest on a further run, with no atom moved. All the others leave it out.", "The hull is built from a list of measured and predicted phases of these elements, in the same method. Most of those were relaxed by a learned potential and then loosely by DFT, which in a few left the potential's cell as it was.", "In our tests the cohesive energies of 22 transition metals missed by 0.4 eV per atom on average, and a compound carries its elements' errors in proportion.", "The states at the Fermi level are averaged over about 0.1 eV.", "The formation energy is relative to fcc Pd (ferromagnetic in r²SCAN+rVV10, unlike the real metal; the moments lower that metal by about 10 meV per Pd atom) and trigonal Te."], "values": {"formation_energy_eV_per_atom": -0.287, "energy_above_hull_meV_per_atom": 62, "cohesive_energy_eV_per_atom": 3.44, "band_gap_eV": 0.0, "states_at_fermi_level_per_eV_per_atom": 0.48, "unenhanced_sommerfeld_coefficient_mJ_per_K2_per_mol_of_atoms": 1.13, "density_g_per_cm3": 7.85, "volume_Å3_per_atom": 25.49, "magnetic_order": "none", "formation_energy_with_spin_orbit_eV_per_atom": -0.281, "band_gap_with_spin_orbit_eV": 0.0, "states_at_fermi_level_with_spin_orbit_per_eV_per_atom": 0.48, "dimensions_of_bonding": 3, "is_polar": false, "nearest_neighbours_Å": {"Pd–Te": 2.74}, "neighbours": {"Pd": "6 Te (4 at 2.74 and 2 at 2.77 Å) [PdTe₆ octahedron, angles 83 to 97°]", "Te": "3 Pd (2 at 2.74 and 1 at 2.77 Å) and 1 Te at 2.88 Å"}, "lowest_mixture_of_other_formulas": [{"formula": "Pd3Te8", "space_group": "R-3", "share_of_atoms": 0.524, "formation_energy_eV_per_atom": -0.253, "structure_is_from": "Alexandria"}, {"formula": "Pd2Te3", "space_group": "P-3m1", "share_of_atoms": 0.476, "formation_energy_eV_per_atom": -0.347, "structure_is_from": "OQMD"}], "energy_above_that_mixture_meV_per_atom": 11}, "measured": ["Measured on Te2Pd (P-3m1): Sommerfeld coefficient 2 mJ/(K² mol of atoms) (from 0.4 to 3 K, from the normal state's heat capacity, on a single crystal).", "Measured on Te2Pd (P-3m1): band gap 0 eV (a metal, no gap).", "Measured on PdTe2 (C6, P-3m1): band gap 0 eV (a metal, no gap).", "Measured on PdTe2 (Cd(OH)2 (C6) type, P-3m1): density 8.3 g/cm³ (single crystal, X-ray density).", "Measured on PdTe2 (CdI2 type, P-3m1): density 8.29 g/cm³ (polycrystal).", "Measured on PdTe2 (Cd(OH)2 (C6) type, P-3m1): density 8.33 g/cm³ (single crystal, pycnometry).", "Measured on PdTe2 (P-3m1): formation enthalpy -75.75 kJ/mol (298.15 K, solution calorimetry).", "Measured on Te2Pd (P-3m1): volume 23.90 Å³/atom (113 K, diffraction)."], "structure": {"cell": {"a": 5.493, "b": 6.752, "c": 4.123}, "sites": [["Pd", "2a", 0, 0, 0], ["Te", "4g", 0.2103, 0.3727, 0]], "relaxed_in": "r²SCAN+rVV10", "before_relaxation": {"source": "a calculated one from the Alexandria database", "space_group": "Pnnm", "cell": {"a": 5.506, "b": 6.794, "c": 4.201}, "sites": [["Pd", "2a", 0, 0, 0], ["Te", "4g", 0.2154, 0.3723, 0]]}}, "notes_on_the_results": {"notes": ["Through its 6 Te, Pd shares edges with 2 Pd, and corners with 8 Pd (Pd–Te–Pd 122°).", "The crystal lies 62 meV per atom above another structure of this formula, a measured one (COD 2004955) in space group P-3m1. That structure has a formation energy of −0.349 eV per atom and 24.4 Å³ per atom, and is listed with 3 atoms in its primitive cell. On its own mesh of k-points, that structure's gap is zero in r²SCAN+rVV10.", "No lower state came from starting with parallel or opposed spins."], "on_the_method": {"known_error": "On compounds with a large volume per atom in our tests, it missed measured formation enthalpies by 0.06 eV per atom and volumes by 1.7% on average. Its competing phases and elements may have used any of our builds. Put on one zero, their energies agreed within 0.13 meV per atom in nine of ten, but about one magnetic run in fifty ended in another state."}}, "run_times": {"relaxation_and_ground_state": ["The learned potential PET-MAD, first guess at the structure, which DFT may not use (6 atoms): 14 s on 4 vCPUs (AMD EPYC).", "r²SCAN+rVV10 single point, 10 runs (6 atoms): from 7 s (200 k-points, light settings) to 20 s (600 k-points) on 4 vCPUs (AMD EPYC), summing to 2.1 min.", "r²SCAN+rVV10 single point, 4 runs (12 atoms, spin-polarised, light settings): from 10 s (100 k-points) to 12 s (120 k-points) on 16 vCPUs (AMD EPYC), summing to 45 s.", "r²SCAN+rVV10 relaxation, 2 runs (6 atoms): 11 s (240 k-points, 7 steps) and 14 s (600 k-points, 5 steps) on 16 vCPUs (AMD EPYC).", "r²SCAN+rVV10 single point with band energies (6 atoms, 280 k-points, bands at 256 k-points): 10 s on 16 vCPUs (AMD EPYC).", "r²SCAN+rVV10 single point with density of states (6 atoms, 180 k-points, 1,440-point k-mesh for the density of states): 12 s on 16 vCPUs (AMD EPYC).", "r²SCAN+rVV10+SOC single point with density of states (6 atoms, 180 k-points, 1,440-point k-mesh for the density of states): 27 s on 16 vCPUs (AMD EPYC).", "Together these used 41 vCPU-minutes."]}}